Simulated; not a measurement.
{"formula": "AgCN", "space_group": "R3m", "property": "Pockels effect", "method": {"name": "r²SCAN perturbation theory for χ⁽²⁾, the Raman tensors and the Born charges, and r²SCAN+rVV10 finite displacements for the vibrations at Γ, in a clamped cell at 0 K and at low optical frequency", "program": "The DFT code, with our own scripts for combining those by Veithen, Gonze and Ghosez's formula", "known_error": "In our tests on ten bulk crystals with gaps over 1.5 eV in r²SCAN, a main entry was typically 16% from the measured one and 0.6 to 1.3 times it, but three or four times off against films of AlN and GaN, and other entries were rougher."}, "notes": ["r is in Voigt's notation, with x along a and z along c. Symmetry gives the entries that aren't listed, and all change sign in the inverted crystal.", "Each largest value is over all polarisations of the light and directions of the field. The field's sense, which isn't given, is the one that makes r positive, and its parts' signs follow that.", "A field E changes the refractive index n by −n³rE/2.", "The CN groups are held in one orientation here. In a real crystal such groups often turn or are disordered, which can average their share of the effect away.", "A direction in square brackets is a lattice vector's.", "The remaining notes are on the crystal's structure and ground state.", "The gap in r²SCAN+rVV10 is typically 20 to 30% too narrow, by our tests."], "caution": "The crystal's structure or ground state is in some doubt; see the notes after the results.", "structure": {"cell": {"a": 5.757, "c": 5.248}, "sites": [["Ag", "3a", 0, 0, 0], ["C", "3a", 0, 0, 0.3851], ["N", "3a", 0, 0, 0.6063]], "relaxed_in": "r²SCAN+rVV10", "starting_structure": "a calculated one from the Materials Project"}, "values": {"largest_r_pm_per_V": 1.88, "largest_n3r_pm_per_V": 12.2, "largest_n3r_over_the_permittivity_along_the_field_pm_per_V": 1.79, "of_the_largest_r": {"light_polarised": "along [1 −1 −1]", "field": "at θ = 87° from z and φ = −30° from x", "electrons_part_pm_per_V": -0.36, "ions_part_pm_per_V": 2.24, "clamped_permittivity_along_the_field": 6.81, "vibrations_that_give_most": [{"frequency_cm-1": 119, "part_pm_per_V": 2.25, "kinetic_energy": "56% on N, 25% on C and 19% on Ag"}]}, "of_the_largest_n3r": {"light_polarised": "at θ = 49° from z and φ = 30° from x", "field": "at θ = 90° from z and φ = −150° from x", "refractive_index": 1.899, "r_pm_per_V": 1.78, "electrons_part_pm_per_V": -0.37, "ions_part_pm_per_V": 2.14, "vibrations_that_give_most": [{"frequency_cm-1": 119, "part_pm_per_V": 2.15, "kinetic_energy": "56% on N, 25% on C and 19% on Ag"}]}, "r_pm_per_V": {"r22": -1.29, "r51": 1.04, "r33": 0.25, "r13": -0.2}, "electrons_parts_pm_per_V": {"r22": 0.24, "r51": -0.23, "r33": -0.18, "r13": -0.34}, "ions_parts_pm_per_V": {"r22": -1.54, "r51": 1.27, "r33": 0.43, "r13": 0.14}, "refractive_indices_for_light_polarised": {"across c": 1.767, "along c": 2.138}}, "measured": ["Measured: refractive index 1.685 (at 589 nm, in the basal plane, 298 K).", "Measured: refractive index 1.94 (at 589 nm, along c, 298 K).", "Measured: refractive index 1.685 (trigonal, at 589 nm, in the basal plane).", "Measured: refractive index 1.94 (trigonal, at 589 nm, along c)."], "ground_state": {"method": "r²SCAN+rVV10", "program": "dft", "energy_above_hull_meV_per_atom": 507, "magnetic_order": "none"}, "notes_on_the_results": {"notes": ["The electrons' response keeps r²SCAN's own gap, which is about 3.3 eV on its k-mesh, though a mesh can miss the band edges. The cell is clamped, as above its acoustic resonances, so the part that a piezoelectric strain adds is left out.", "The ratio of n³r to the clamped permittivity along the field is largest for about the same light and field as n³r. That permittivity is 6.81.", "The remaining notes are on the crystal's structure and ground state.", "In a separate calculation of its elastic constants at 0 K, a strain lowered the structure's energy, so it came out mechanically unstable. These values are for it undistorted."]}, "run_times": {"this_property": ["r²SCAN DFPT Raman tensors and χ⁽²⁾ with their ground state (3 atoms, 4×4×4 k-mesh, 7×7×7 k-mesh for the density and further k-points of its own for the field's response): 4 s on one H100 GPU.", "r²SCAN+rVV10 finite-difference Γ-point phonons with their ground state (3 atoms, 6×6×6 k-mesh): 14 s on 4 vCPUs (AMD EPYC).", "r²SCAN DFPT permittivity and Born charges with their ground state (3 atoms, 6×6×6 k-mesh, further k-points of its own for the field's response): 5 s on 4 vCPUs (AMD EPYC).", "Together these used 76 vCPU-seconds and 4 s of an H100."]}}